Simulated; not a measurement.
{"formula": "FeAl2TeO8", "space_group": "Cmmm", "property": "infrared spectrum", "method": {"name": "r²SCAN+U (U = 2.5 eV on Fe), from the harmonic vibrations at Γ and the Born charges, with those charges from Berry phases, and with the electronic permittivity in HSE06", "program": "dft", "known_error": "In our tests of r²SCAN on 200 measured infrared and Raman lines of 41 crystals, half of the frequencies were within 1.6% and nine in ten within 7%, soft ones worst, but no intensity was compared with a measurement; none of those tests was on a magnet."}, "notes": ["In our tests HSE06's electronic permittivity was 5% below the measured one in MnO, and 7 to 25% below PBEsol+U's in four oxides.", "By symmetry, the optical modes are 5Ag + 3B1g + 4B2g + 3B3g, seen in Raman spectra alone; 6B1u + 6B2u + 5B3u, seen in infrared spectra alone; and Au, seen in neither.", "Only a few kinds of bond are examined in naming a mode's motion, so it may also stretch others.", "The magnetic order has less symmetry than the atoms, and the modes are averaged over its domains, so any splitting that it causes is left out.", "The lines are at their harmonic, transverse frequencies. Stability away from Γ wasn't calculated. Intensities are areas, averaged over directions and for a mole of the formula as it's written. A relative one has the largest as 100, and is null where symmetry forbids the line. Brackets give the direction of the field that is absorbed. Only the main shares of the kinetic energy are given.", "The values leave out spin–orbit coupling.", "The remaining notes are on the crystal's structure and ground state.", "In our tests on oxides, the gap in r²SCAN with a U missed measured ones by 0.5 eV on average, and was about as often too wide as too narrow.", "r²SCAN+U can choose the wrong magnetic order, or give one to a crystal that really has none."], "structure": {"cell": {"a": 6.142, "b": 6.376, "c": 5.813}, "sites": [["Fe", "2a", 0, 0, 0], ["Al", "4l", 0, 0.5, 0.2406], ["Te", "2d", 0, 0, 0.5], ["O", "4g", 0.3005, 0, 0], ["O", "4h", 0.3105, 0, 0.5], ["O", "8n", 0, 0.1952, 0.2476]], "relaxed_in": "r²SCAN+U (U = 2.5 eV on Fe)", "starting_structure": "a calculated one from the Alexandria database"}, "values": {"infrared_active_lines": 17, "strongest_line_cm-1": 507, "its_intensity_km_per_mol": 2987, "total_intensity_km_per_mol": 11732, "highest_polar_longitudinal_frequency_cm-1": 875, "lines": [{"frequency_cm-1": 163, "symmetry": "B1g", "relative_intensity": null, "raman_active": true, "kinetic_energy": "O 100%"}, {"frequency_cm-1": 231, "symmetry": "B2u (∥ b)", "relative_intensity": 3, "raman_active": false, "kinetic_energy": "Te 51%, Fe 33%"}, {"frequency_cm-1": 258, "symmetry": "B1u (∥ c)", "relative_intensity": 6, "raman_active": false, "kinetic_energy": "Al 41%, Te 30%, O 21%"}, {"frequency_cm-1": 262, "symmetry": "B3u (∥ a)", "relative_intensity": 0, "raman_active": false, "kinetic_energy": "Te 45%, Fe 40%"}, {"frequency_cm-1": 300, "symmetry": "B3g", "relative_intensity": null, "raman_active": true, "kinetic_energy": "Al 98%", "motion": "stretches Al–O"}, {"frequency_cm-1": 318, "symmetry": "B2g", "relative_intensity": null, "raman_active": true, "kinetic_energy": "Al 53%, O 47%"}, {"frequency_cm-1": 338, "symmetry": "B2u (∥ b)", "relative_intensity": 17, "raman_active": false, "kinetic_energy": "O 88%"}, {"frequency_cm-1": 343, "symmetry": "B2g", "relative_intensity": null, "raman_active": true, "kinetic_energy": "O 64%, Al 36%"}, {"frequency_cm-1": 350, "symmetry": "B3u (∥ a)", "relative_intensity": 52, "raman_active": false, "kinetic_energy": "O 68%, Al 23%"}, {"frequency_cm-1": 352, "symmetry": "B1g", "relative_intensity": null, "raman_active": true, "kinetic_energy": "O 100%"}, {"frequency_cm-1": 362, "symmetry": "Au", "relative_intensity": null, "raman_active": false, "kinetic_energy": "O 100%"}, {"frequency_cm-1": 369, "symmetry": "B2u (∥ b)", "relative_intensity": 41, "raman_active": false, "kinetic_energy": "Al 66%, O 31%", "motion": "stretches Al–O"}, {"frequency_cm-1": 388, "symmetry": "B2u (∥ b)", "relative_intensity": 1, "raman_active": false, "kinetic_energy": "O 58%, Fe 31%"}, {"frequency_cm-1": 430, "symmetry": "B1u (∥ c)", "relative_intensity": 0, "raman_active": false, "kinetic_energy": "Fe 57%, Te 26%, O 16%"}, {"frequency_cm-1": 463, "symmetry": "B1g", "relative_intensity": null, "raman_active": true, "kinetic_energy": "O 100%"}, {"frequency_cm-1": 484, "symmetry": "B2g", "relative_intensity": null, "raman_active": true, "kinetic_energy": "O 98%", "motion": "stretches Al–O"}, {"frequency_cm-1": 492, "symmetry": "B3u (∥ a)", "relative_intensity": 17, "raman_active": false, "kinetic_energy": "Fe 37%, Al 30%, O 26%", "motion": "stretches Fe–O"}, {"frequency_cm-1": 507, "symmetry": "B1u (∥ c)", "relative_intensity": 100, "raman_active": false, "kinetic_energy": "O 74%, Al 16%", "motion": "stretches Fe–O"}, {"frequency_cm-1": 509, "symmetry": "Ag", "relative_intensity": null, "raman_active": true, "kinetic_energy": "Al 74%, O 26%", "motion": "stretches Al–O"}, {"frequency_cm-1": 533, "symmetry": "B3u (∥ a)", "relative_intensity": 55, "raman_active": false, "kinetic_energy": "O 67%, Al 28%", "motion": "stretches Al–O"}, {"frequency_cm-1": 550, "symmetry": "B3g", "relative_intensity": null, "raman_active": true, "kinetic_energy": "O 98%", "motion": "stretches Fe–O"}, {"frequency_cm-1": 586, "symmetry": "B2u (∥ b)", "relative_intensity": 1, "raman_active": false, "kinetic_energy": "O 91%", "motion": "stretches Fe–O"}, {"frequency_cm-1": 601, "symmetry": "B2g", "relative_intensity": null, "raman_active": true, "kinetic_energy": "O 92%", "motion": "stretches Al–O"}, {"frequency_cm-1": 609, "symmetry": "B1u (∥ c)", "relative_intensity": 16, "raman_active": false, "kinetic_energy": "O 74%, Al 26%", "motion": "stretches Al–O"}, {"frequency_cm-1": 618, "symmetry": "Ag", "relative_intensity": null, "raman_active": true, "kinetic_energy": "O 89%", "motion": "stretches Fe–O"}, {"frequency_cm-1": 642, "symmetry": "B3g", "relative_intensity": null, "raman_active": true, "kinetic_energy": "O 100%"}, {"frequency_cm-1": 645, "symmetry": "B1u (∥ c)", "relative_intensity": 3, "raman_active": false, "kinetic_energy": "O 85%", "motion": "stretches Al–O"}, {"frequency_cm-1": 671, "symmetry": "B3u (∥ a)", "relative_intensity": 51, "raman_active": false, "kinetic_energy": "O 90%", "motion": "stretches Al–O"}, {"frequency_cm-1": 715, "symmetry": "Ag", "relative_intensity": null, "raman_active": true, "kinetic_energy": "O 86%", "motion": "stretches Al–O"}, {"frequency_cm-1": 717, "symmetry": "B2u (∥ b)", "relative_intensity": 24, "raman_active": false, "kinetic_energy": "O 83%"}, {"frequency_cm-1": 760, "symmetry": "Ag", "relative_intensity": null, "raman_active": true, "kinetic_energy": "O 99%", "motion": "stretches Al–O and Fe–O"}, {"frequency_cm-1": 763, "symmetry": "B1u (∥ c)", "relative_intensity": 2, "raman_active": false, "kinetic_energy": "O 94%", "motion": "stretches Al–O"}, {"frequency_cm-1": 834, "symmetry": "Ag", "relative_intensity": null, "raman_active": true, "kinetic_energy": "O 100%", "motion": "stretches Al–O"}]}, "ground_state": {"method": "r²SCAN+U", "program": "dft", "energy_above_hull_meV_per_atom": 90, "magnetic_order": "antiferromagnetic"}, "notes_on_the_results": {"notes": ["The Born charges, as means over directions and each element's atoms, are 3.71 for Fe, 3.67 for Al, 5.21 for Te and −2.03 for O. A line's dipole needn't follow from the mean Born charges, since their principal values run from 2.05 to 4.95 for Fe, from 3.18 to 7.33 for Te and from −4.26 to −1.02 for O."]}, "run_times": {"this_property": ["r²SCAN+U finite-difference Γ-point phonons with their ground state (24 atoms, 72 k-points, spin-polarised): 7.4 min on 16 vCPUs (Intel Xeon).", "r²SCAN+U single point with Berry-phase polarisation, 22 runs (24 atoms, 112 k-points, spin-polarised): 14 to 85 s each on 16 vCPUs, summing to 13 min.", "HSE06 single point (24 atoms, 24 k-points, spin-polarised): 2.3 min on 16 vCPUs (Intel Xeon).", "HSE06 DFPT permittivity and Born charges with their ground state (24 atoms, 24 k-points, further k-points of its own for the field's response, spin-polarised): 9.3 min on 32 vCPUs (AMD EPYC).", "Together these used 11 vCPU-hours."]}}